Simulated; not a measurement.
{"formula": "Sc2VCo2", "space_group": "C2/c", "property": "orbital make-up of the electronic states", "method": {"name": "r²SCAN, with Löwdin's projections of the states", "program": "our DFT code", "known_error": "In our tests on 61 crystals, our DFT code and VASP agreed within 0.05 eV on a centre and 1 point on a share nine times in ten, but another choice of orbitals often changes a share by 10 to 60% of itself, and typically moves a centre by 0.1 eV, or by 0.3 for an early metal's d and 0.7 for a metal's p."}, "notes": ["Our DFT code projects the states on free atoms' orbitals, made orthogonal by Löwdin's method, and our own script averages over energy, so counts and shares are approximate.", "A shell's centre is the mean energy of the middle 80% of its filled states, over all its element's atoms, and its marks are the means around their 10% and 90% points. Its count includes its share of the bonds, so a formally empty shell has one too.", "Energies are from the Fermi level, and states are counted down to −12 eV, or −17 for Sc 3d and V 3d. A shell may have gaps between its marks, so its centre is a mean and needn't be a level. Weight in a distant band can pull a mark far out, and the centre too.", "Densities of states are of both spins, and are converged to about 5%, except beside narrow peaks and in dips. Those at the Fermi level are averaged over about 0.1 eV, so beside a steep edge they take in its tail.", "The rest of the states lies in shells that aren't named, such as most elements' outer s, or in no orbital, as between the atoms. Most metals' empty p shells aren't projected on, so their neighbours' counts and shares take in part of that weight.", "The d shell of Sc is wide enough to take in part of the neighbours' states, so its weight in the filled states and at the Fermi level can be too high.", "The remaining notes are on the crystal's structure and ground state.", "r²SCAN puts the magnetic metals Cr, Fe and Co too low in energy beside many of their compounds, so one that has been made can seem unstable, most of all where that element is among its competing phases."], "caution": "The crystal's structure or ground state is in some doubt; see the notes after the results.", "structure": {"cell": {"a": 8.895, "b": 5.233, "c": 6.979, "beta": 101.59}, "sites": [["Sc", "8f", 0.1476, 0.1271, 0.1472], ["V", "4e", 0, 0.6053, 0.25], ["Co", "8f", 0.1368, 0.3594, 0.5005]], "relaxed_in": "r²SCAN", "starting_structure": "a calculated one from the Alexandria database"}, "values": {"filled_shells": {"Sc 3d": {"electrons_per_atom": 1.8, "centre_eV": -1.88, "lower_mark_eV": -3.6, "upper_mark_eV": -0.3}, "V 3d": {"electrons_per_atom": 4.0, "centre_eV": -1.86, "lower_mark_eV": -3.4, "upper_mark_eV": -0.3}, "Co 3d": {"electrons_per_atom": 7.9, "centre_eV": -2.21, "lower_mark_eV": -3.3, "upper_mark_eV": -1.0}}, "states_at_the_fermi_level_per_eV_per_atom": 0.83, "mean_states_per_eV_per_atom_in_ranges_from_the_fermi_level": {"−1.5 to 0 eV": 0.95, "−0.3 to 0 eV": 0.94, "0 to 0.3 eV": 0.9, "0 to 1.5 eV": 1.24}, "shares_at_the_fermi_level_percent": {"Sc 3d": 33, "V 3d": 31, "Co 3d": 23, "the rest": 14}, "states_at_the_fermi_level_per_eV_per_atom_of_its_element": {"Sc 3d": 0.68, "V 3d": 1.27, "Co 3d": 0.47}}, "ground_state": {"method": "r²SCAN", "program": "our DFT code", "energy_above_hull_meV_per_atom": 116, "magnetic_order": "ferrimagnetic", "kind_of_order_is_decided_in_this_method": false}, "notes_on_the_results": {"notes": ["Within 1.5 eV of the Fermi level the density of states, per eV and atom and averaged over about 0.1 eV, is highest (1.58) at the lower end of that range. Within 1.5 eV of the Fermi level it is lowest (0.71) at −0.80 eV.", "The remaining notes are on the crystal's structure and ground state.", "The magnetic order is undecided, since the lowest states are too close to rank with confidence. DFT often gives a metal weak moments that the real one lacks, so this one's may not be real."]}, "run_times": {"this_property": ["Our DFT code, r²SCAN single point with density of states (10 atoms, 320 k-points, 2,250-point k-mesh for the density of states, spin-polarised): 1.9 min on 16 vCPUs (AMD EPYC)."]}}